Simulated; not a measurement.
{"formula": "Cu2MgO3", "space_group": "Pmmn", "property": "dielectric response", "method": {"name": "PBEsol+U (U = 7 eV on Cu) perturbation theory, at 0 K, in its magnetic order and averaged over that order's domains", "program": "dft", "known_error": "In our tests of PBEsol on magnetic insulators, nearly all with a U, the electronic permittivity was typically 17% above the measured one (17 crystals, whose mean errors ran from 5 to 40%), and the static one typically 15% off, mostly too high, and at worst by about 43% (19, many measured at room temperature)."}, "notes": ["The indices and the reflectance, at normal incidence, hold well below the gap and above the vibrations, and the polarisability is by Clausius and Mossotti's relation. A single permittivity is a mean over directions, and the single index and the reflectance follow from the mean electronic permittivity. The principal indices are listed lowest first, and the birefringence is their spread.", "Tensors have x along a and y in the plane of a and b, and a Born tensor is that of the atom at its site's listed position, with a row for each direction of the field. An element's sites are numbered in the structure's order.", "The listed frequencies are harmonic, at Γ and transverse, with each degenerate set given once. Stability away from Γ wasn't calculated.", "The remaining notes are on the crystal's structure and ground state.", "r²SCAN can choose the wrong magnetic order, or give one to a crystal that really has none."], "caution": "Some of these results are doubtful; see the notes after them.", "structure": {"origin_choice": 2, "cell": {"a": 4.001, "b": 9.381, "c": 3.184}, "sites": [["Cu", "4e", 0.25, 0.5867, 0.1652], ["Mg", "2a", 0.25, 0.25, 0.3809], ["O", "2b", 0.25, 0.75, 0.5238], ["O", "4e", 0.25, 0.0969, 0.8892]], "relaxed_in": "r²SCAN", "starting_structure": "a measured one from the Crystallography Open Database"}, "values": {"static_permittivity": 14.1, "electronic_permittivity": 7.45, "ionic_permittivity": 6.64, "refractive_index": 2.73, "principal_refractive_indices": [2.21, 2.492, 3.353], "birefringence": 1.143, "reflectance_below_the_gap": 0.215, "electronic_polarisability_Å3_per_formula_unit": 9.66, "static_permittivity_tensor": [[16.9, 0, 0], [0, 13.6, 0], [0, 0, 11.8]], "electronic_permittivity_tensor": [[11.2, 0, 0], [0, 6.21, 0], [0, 0, 4.88]], "born_charges_e": [{"site": "Cu", "mean": 1.96, "tensor": [[2.51, 0, 0], [0, 1.89, 0.41], [0, 0.02, 1.49]]}, {"site": "Mg", "mean": 2.15, "tensor": [[1.92, 0, 0], [0, 2.33, 0], [0, 0, 2.19]]}, {"site": "O1", "mean": -1.91, "tensor": [[-1.48, 0, 0], [0, -2.23, 0], [0, 0, -2.02]]}, {"site": "O2", "mean": -2.08, "tensor": [[-2.73, 0, 0], [0, -1.94, 0.2], [0, -0.13, -1.57]]}], "infrared_active_frequencies_cm-1": [91, 167, 218, 255, 292, 323, 336, 400, 450, 475, 506, 569, 572], "permittivity_that_each_adds": [0.7, 0.56, 0.0, 0.03, 0.02, 0.77, 1.48, 0.19, 1.77, 0.74, 0.22, 0.1, 0.05], "other_optical_frequencies_cm-1": [90, 98, 137, 141, 188, 209, 212, 234, 240, 297, 331, 335, 410, 445, 476, 481, 486, 525, 565, 574], "highest_polar_longitudinal_frequency_cm-1": 603}, "ground_state": {"method": "r²SCAN", "program": "dft", "energy_above_hull_meV_per_atom": 35, "magnetic_order": "antiferromagnetic"}, "notes_on_the_results": {"notes": ["Perturbation theory here doesn't take r²SCAN with spin, so the crystal was relaxed again in PBEsol+U, with a U of 7 eV on Cu. These results are for that crystal, and the structure that is given is the one from which it began. The new cell is 0.8% smaller, and its gap on the k-mesh is 1.67 eV.", "Of the 6.64 that the ions add to the mean permittivity, 1.77 comes from the vibration at 450 cm⁻¹ (kinetic energy 81% O and 13% Cu), 1.48 from that at 336 cm⁻¹ (60% O and 38% Mg) and 0.77 from that at 323 cm⁻¹ (74% Mg and 21% O). The lowest vibration that adds 0.1 or more is at 91 cm⁻¹ (91% Cu), and adds 0.70. The polar vibrations' mean frequency, weighted by what each adds and taken over inverse squares, is 218 cm⁻¹.", "The lowest optical vibration's kinetic energy is 77% Cu, 12% O and 10% Mg, and the highest one's 77% O and 23% Mg.", "The structure's symmetry forbids piezoelectricity.", "A separate calculation in HSE06, on the structure that is given, gave a mean electronic permittivity of 4.72. HSE06 was usually the nearer to measurement in our tests on magnets, so this record's electronic permittivity and indices may be too high by more than its known error says. But with so narrow a gap HSE06's can be far off too.", "The remaining notes are on the crystal's structure and ground state.", "Without a U, the gap in r²SCAN of a compound with moments on an open d shell can be several times too narrow."]}, "run_times": {"this_property": ["PBEsol+U single point, 4 runs (24 atoms, spin-polarised): from 9 s (24 k-points, light settings) to 35 s (40 k-points) on 4 vCPUs (AMD EPYC), summing to 76 s.", "PBEsol+U single point (24 atoms, 168 k-points, spin-polarised): 27 s on 16 vCPUs (AMD EPYC).", "PBEsol+U search for the lowest filling of the orbitals, 2 runs (24 atoms, 15 k-points, spin-polarised, light settings): 7 to 33 s each on 4 vCPUs (AMD EPYC).", "PBEsol+U relaxation (24 atoms, 40 k-points, spin-polarised, 7 steps): 44 s on 16 vCPUs (AMD EPYC).", "PBEsol+U single point with band energies, 3 runs (24 atoms, 168 k-points, spin-polarised): from 27 s (bands at 54 k-points) to 45 s (bands at 101 k-points) on 16 vCPUs (AMD EPYC), summing to 1.9 min.", "PBEsol+U DFPT Γ-point phonons, permittivity and Born charges with their ground state (24 atoms, 70 k-points, 288-point k-mesh for the field's response in a reduced basis, spin-polarised): 13 min on 32 vCPUs (AMD EPYC).", "Together these used 8.1 vCPU-hours."]}}